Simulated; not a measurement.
{"formula": "Ag(NH3)Br", "space_group": "P2_1/m", "property": "quasiparticle band gap", "method": {"name": "G₀W₀ from r²SCAN with the DFT code's correction for the incomplete basis, without phonons or spin–orbit coupling, but for the values that name the coupling", "program": "The DFT code, with the basis correction from", "known_error": "In our tests on 29 compounds of Ag, G₀W₀ from r²SCAN with the basis correction and the self-energy's diagonal alone missed 16 measured band gaps by 0.2 eV on average (by 7% in the median) and by 0.4 at worst, and was too wide in 4 and too narrow in 12. It lay from 0.27 eV below to 0.70 eV above the 13 measured optical gaps, which excitons can lower, and differed from them by 9% in the median. Spin–orbit coupling was included in those tests."}, "notes": ["For the gap with spin–orbit coupling, each band edge is moved as the coupling moves it in r²SCAN.", "Excitons absorb light below this gap: in our calculations on halides by 0.1 eV in a network with a narrow gap, as in PbI₂, and by 0.5 to 2.3 eV where the gap is wide or the complexes are separate, as in NaCl, LiF and Cs₂TiBr₆.", "Coordinates of k are in the reciprocal axes of the conventional cell."], "structure": {"cell": {"a": 4.172, "b": 5.734, "c": 6.741, "beta": 96.37}, "sites": [["Ag", "2e", 0.1591, 0.25, 0.0269], ["N", "2e", 0.9575, 0.25, 0.3127], ["H", "2e", 0.1343, 0.25, 0.4298], ["H", "4f", 0.1835, 0.607, 0.674], ["Br", "2e", 0.5394, 0.25, 0.7561]], "relaxed_in": "r²SCAN+rVV10", "starting_structure": "a measured one from the Crystallography Open Database"}, "values": {"band_gap_eV": 4.59, "gap_type": "indirect", "valence_top_at": "near k = (0.1, 0.39, −0.25)", "conduction_bottom_at": "Γ", "least_direct_gap_eV": 4.76, "least_direct_gap_at": "Γ", "numerical_error_eV": 0.25, "quasiparticle_weight_at_valence_top": 0.79, "quasiparticle_weight_at_conduction_bottom": 0.83, "gap_between_the_same_states_in_r²SCAN_eV": 2.72, "gap_between_the_same_states_with_bare_exchange_eV": 10.5, "band_gap_with_spin_orbit_eV": 4.57, "least_direct_gap_with_spin_orbit_eV": 4.73}, "ground_state": {"method": "r²SCAN+rVV10", "program": "dft", "energy_above_hull_meV_per_atom": 64, "band_gap_eV": 2.67, "magnetic_order": "none"}, "notes_on_the_results": {"notes": ["G₀W₀ starts from r²SCAN without rVV10, whose gap on this structure is 2.72 eV.", "On 40 k-points, with the screening and the empty bands cut off at 100 eV, G₀W₀'s gap is an unconverged 4.21 eV between the final edge states. Extrapolating the mesh, from 16 and 40 points, changes that by −0.02 eV. The DFT code's own correction for the incomplete basis, taken from two further runs on that finer mesh, one without it and one with it and with the program's own choice of bands and screening cutoff, changes it by +0.39 eV. An edge lies between the mesh's points, where the correction is interpolated. The numerical error is about ±0.25 eV, mostly from the basis. The basis's share of that error isn't measured for this crystal, but is taken as 40% of the correction, and at least 0.25 eV.", "The compact d levels of Ag converge very slowly with the basis in GW, so where they form a band edge, the gap rests on the DFT code's correction for that basis, and may be off by a few tenths of an eV.", "Spin–orbit coupling changes r²SCAN's gap by under 0.02 eV.", "As is usual, this G₀W₀ takes only the self-energy's diagonal, and linearises the quasiparticle equation. The weights Z are from the runs without the basis correction.", "The DFT code gives the quasiparticle levels and their correction for the basis, and our own scripts extrapolate them in k-points and interpolate them onto a denser mesh of k-points."]}, "run_times": {"this_property": ["G₀W₀@r²SCAN quasiparticle energies with their ground state, 2 runs (12 atoms, 398 bands, 100 eV screening cutoff): 28 s (16 k-points) and 64 s (40 k-points) on 4 vCPUs (Intel Xeon).", "r²SCAN+rVV10 single point with band energies, 2 runs (12 atoms, 60 k-points): 10 s (bands at 2 k-points) and 13 s (bands at 15 k-points) on 4 vCPUs (Intel Xeon).", "G₀W₀@r²SCAN quasiparticle energies without the basis correction, with their ground state (12 atoms, 40 k-points, 398 bands, 100 eV screening cutoff): 2.4 min on 4 vCPUs (Intel Xeon).", "G₀W₀@r²SCAN quasiparticle energies with the basis correction, with their ground state (12 atoms, 40 k-points, 245 bands, 100 eV screening cutoff): 1.8 min on 4 vCPUs (Intel Xeon).", "r²SCAN single point, 2 runs (12 atoms): 8 s (60 k-points) and 14 s (270 k-points) on 4 vCPUs (AMD EPYC).", "r²SCAN single point with band energies (12 atoms, 60 k-points, bands at 128 k-points): 7 s on 16 vCPUs (AMD EPYC).", "r²SCAN single point with band energies, 2 runs (12 atoms, 60 k-points): 7 s (bands at 15 k-points) and 8 s (bands at 20 k-points) on 4 vCPUs (AMD EPYC).", "r²SCAN+SOC single point with band energies (12 atoms, 60 k-points, with a search for the band edges over many further k-points): 11 s on 16 vCPUs (Intel Xeon).", "r²SCAN single point with band energies (12 atoms, 60 k-points, bands at 1 k-point): 8 s on 4 vCPUs (Intel Xeon).", "Together these used 32 vCPU-minutes."]}}